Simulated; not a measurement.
{"material": "amorphous SiO₂/largely crystalline HfO₂ with an oxide layer of 75% Ca and 25% In", "family": "dipole layers between amorphous silica and largely crystalline hafnia", "design": {"dopant": "In", "codopant": "Ca", "share": 75}, "added_cations_1e14_per_cm2": {"Ca": 5.44, "In": 1.81}, "method": "Learned potentials made this structure. NEP89 quenched the two films, and PET-MAD relaxed them, and then, with every mass set to 25 u, melted the middle of the stack at 5000 K, held it at 3200 K for 4.5 ps, cooled it to 1400 K in 9 ps and then to 100 K, and relaxed it. r²SCAN at 500 eV (PAW, Γ point, dipole correction) then relaxed it for up to 12 steps, towards 0.12 eV/Å. Atoms tagged 0 stayed where the potentials put them, and those tagged 2 moved as one body. The undoped stacks' and crystalline oxides' values were calculated beforehand in the DFT code, with the same PAW files. A threshold shift is the vacuum step of a blank, which is the same stack with a layer of HfO₂, less this stack's.", "check_against_measurements": "This method missed its check: for six elements, differences between mean shifts were 0.32 V off, where 0.25 was allowed and predicting no change gives 0.44. That supports a large change's direction, and not its size. The other quantities are unchecked. No measured shift was compared for Ca. No measured shift was compared for In.", "limits": "There is no silicon channel, gate metal or fixed charge, and the layer was put at the interface by hand. The potentials have no explicit long-range electrostatics. PET-MAD's energies favour large dipoles more than r²SCAN's do, so it probably exaggerates differences between layers. The slab's free faces can set its gap. The melt's height is fixed by an assumed volume for each oxide, which the added thickness mostly repeats.", "note": "This is one small glass. Its step scatters from glass to glass by 0.6 to 1.2 V, depending on the layer, so only the mean of many is a prediction. A state's shares are as the DFT code divides it among the atoms, and another division would give other shares.", "zero_of_the_shifts": "The blank only adds HfO₂ to HfO₂, which should shift nothing, yet its vacuum step lies 0.26 ± 0.05 V from that of the stack with no layer, for an unknown cause. So the zero of these shifts is unsure by about that much, and those from the blank were mostly more negative than the measured ones.", "threshold_shift_of_all_cells_V": {"mean": -0.703, "standard_error": 0.071, "cells": 127, "mean_from_the_stack_with_no_layer": -0.442}, "r2SCAN": {"vacuum_step_hafnia_less_silica_eV": -1.532, "slab_gap_eV": 3.779, "highest_filled_state_shares": {"O": 0.95, "Si": 0.04, "Hf": 0.0, "Ca": 0.01, "In": 0.0}, "lowest_empty_state_shares": {"O": 0.53, "Si": 0.02, "Hf": 0.3, "Ca": 0.03, "In": 0.12}, "threshold_shift_V": 0.442, "largest_force_left_eV_per_angstrom": 0.175, "dopants": {"Ca": {"effective_coordination_number": 4.48, "oxygen_bond_angstrom": 2.317, "share_of_its_oxygens_on_Si": 0.61, "share_of_its_oxygens_on_Hf": 0.57}, "In": {"effective_coordination_number": 4.56, "oxygen_bond_angstrom": 2.137, "share_of_its_oxygens_on_Si": 0.5, "share_of_its_oxygens_on_Hf": 0.7}}, "Si_O_Si_bridges": 40, "oxygens_on_one_Si": 16, "O_O_bonds": 0}, "structure_from_the_learned_potentials": {"cell_angstrom": [10.5, 10.5, 29.0], "elements": "O O O Si O O Si Si O O O O O O Si O O Si Si O O O Si O O Si Si Si Si O O O Si Si O O O O O O O O O Si O Si O O O O O O Si Si Si O Si O Si O Si O O Si O Si Si O O O O O O O Hf Hf O O O Hf O O O Hf O Hf Hf O O O O Hf O Hf O O Hf O Hf O Hf O O Hf O Hf O O O O O O Hf O O O O Hf Hf Hf O O O O O Hf O Hf O O O Hf Hf Hf O O Hf O Hf O O O O O O Ca O O In Ca Ca O O O Ca Ca O O O Ca In", "tags": "01010100010011000111100111110000001010000111001100110011100000001111001121211112211112222111111121111222212212222111221122211112121121122122112111111111111111111", "positions_angstrom": [[1.491, 1.993, 8.937], [2.084, 4.358, 10.166], [9.067, 2.102, 5.431], [4.109, 5.439, 13.263], [9.126, 8.83, 7.588], [3.553, 1.572, 15.035], [10.117, 4.784, 8.312], [3.852, 3.66, 6.6], [1.049, 8.034, 7.655], [4.287, 8.337, 10.655], [8.272, 7.332, 5.588], [5.706, 0.946, 8.158], [7.486, 2.129, 9.935], [0.56, 10.107, 8.903], [5.2, 6.271, 7.214], [8.322, 10.027, 5.393], [3.523, 3.583, 8.16], [0.757, 0.87, 9.847], [2.04, 1.484, 14.338], [8.434, 5.908, 11.841], [5.092, 4.303, 12.724], [2.605, 4.09, 5.688], [10.39, 8.672, 8.591], [1.802, 0.35, 11.033], [0.595, 5.697, 11.857], [8.591, 2.093, 11.19], [8.289, 9.034, 10.908], [9.621, 5.003, 11.426], [1.323, 4.971, 6.062], [8.034, 4.657, 5.785], [4.728, 7.453, 6.208], [4.507, 6.543, 8.662], [7.152, 0.854, 8.909], [3.943, 8.838, 6.504], [2.159, 7.05, 9.935], [4.949, 4.838, 6.51], [9.27, 3.451, 11.776], [9.481, 3.463, 7.608], [6.614, 1.457, 5.712], [8.233, 0.871, 7.69], [0.058, 4.29, 5.322], [7.567, 10.072, 9.826], [2.232, 2.176, 12.857], [3.625, 7.778, 9.354], [1.112, 4.947, 7.69], [1.286, 8.006, 6.043], [9.89, 1.307, 10.557], [3.535, 2.267, 10.499], [4.82, 10.1, 6.078], [6.773, 6.34, 7.476], [9.942, 4.858, 9.842], [9.656, 8.303, 10.052], [9.26, 3.594, 5.991], [5.319, 1.043, 6.568], [2.657, 3.068, 9.402], [3.124, 5.911, 12.055], [3.014, 1.295, 11.696], [9.29, 6.03, 7.673], [9.034, 8.709, 5.964], [0.013, 8.662, 5.314], [8.076, 6.075, 6.592], [2.578, 8.879, 5.654], [1.52, 6.485, 5.565], [8.101, 0.973, 6.067], [4.944, 6.777, 13.66], [1.983, 5.748, 10.953], [7.016, 2.677, 16.281], [7.951, 3.618, 17.306], [3.565, 8.89, 8.083], [4.25, 2.17, 6.172], [4.245, 0.542, 12.333], [9.127, 9.614, 12.202], [6.967, 5.41, 22.979], [1.144, 7.742, 13.966], [4.255, 5.647, 23.079], [2.858, 9.026, 18.947], [0.944, 10.086, 19.655], [9.6, 9.539, 15.358], [10.137, 2.112, 18.083], [4.372, 1.744, 23.118], [8.279, 0.295, 23.121], [0.919, 7.415, 19.695], [7.746, 3.703, 19.972], [1.317, 5.877, 18.268], [1.411, 0.02, 14.092], [7.037, 7.337, 22.293], [1.473, 3.603, 21.51], [5.334, 7.36, 23.512], [0.053, 3.527, 23.098], [6.398, 0.652, 19.663], [3.375, 7.126, 18.606], [10.002, 3.556, 16.429], [8.812, 7.474, 18.538], [8.138, 1.664, 18.854], [8.509, 1.275, 20.784], [2.348, 4.732, 19.685], [9.63, 9.117, 22.914], [4.161, 4.904, 17.182], [4.459, 5.274, 19.111], [9.979, 5.025, 18.094], [4.714, 1.504, 18.948], [8.096, 8.095, 23.686], [8.382, 6.22, 21.148], [9.245, 5.146, 22.673], [5.762, 1.993, 21.686], [1.408, 1.223, 18.37], [2.786, 2.153, 22.037], [4.966, 5.434, 21.264], [8.835, 10.248, 18.493], [2.401, 5.059, 22.516], [3.05, 0.036, 23.278], [8.554, 9.05, 21.204], [6.457, 3.915, 21.531], [1.185, 2.398, 15.398], [3.253, 9.182, 20.911], [5.032, 3.382, 19.57], [10.328, 6.806, 23.159], [4.245, 8.973, 22.748], [9.758, 8.842, 19.591], [4.883, 10.112, 15.956], [4.702, 3.694, 23.593], [5.563, 0.054, 23.239], [8.09, 3.334, 22.577], [5.923, 8.538, 16.36], [1.268, 7.191, 16.642], [8.227, 5.521, 19.106], [5.692, 3.18, 15.53], [9.457, 1.838, 22.455], [6.465, 1.527, 17.379], [0.278, 0.389, 23.066], [6.338, 5.932, 18.823], [3.291, 3.466, 16.1], [6.899, 0.154, 21.613], [1.155, 9.047, 15.498], [7.05, 8.208, 11.47], [2.948, 7.387, 22.974], [1.759, 0.257, 21.545], [7.784, 1.484, 12.458], [1.365, 6.864, 21.767], [5.87, 8.808, 21.345], [0.508, 1.911, 20.909], [0.135, 5.165, 21.156], [0.907, 8.833, 21.882], [2.935, 0.974, 19.813], [6.27, 0.047, 14.487], [4.419, 6.952, 15.956], [3.376, 8.999, 15.418], [3.11, 2.21, 17.666], [8.392, 0.221, 14.039], [5.168, 8.996, 12.531], [5.629, 2.156, 13.368], [8.325, 2.095, 15.428], [1.54, 4.428, 16.76], [3.101, 5.02, 14.549], [8.027, 8.834, 16.874], [6.362, 6.117, 11.588], [1.633, 10.064, 17.316], [4.298, 10.111, 18.006], [9.903, 4.84, 15.002], [0.744, 8.871, 12.107], [1.086, 5.895, 14.805]]}, "structure_after_r2SCAN": {"cell_angstrom": [10.5, 10.5, 29.0], "elements": "O O O Si O O Si Si O O O O O O Si O O Si Si O O O Si O O Si Si Si Si O O O Si Si O O O O O O O O O Si O Si O O O O O O Si Si Si O Si O Si O Si O O Si O Si Si O O O O O O O Hf Hf O O O Hf O O O Hf O Hf Hf O O O O Hf O Hf O O Hf O Hf O Hf O O Hf O Hf O O O O O O Hf O O O O Hf Hf Hf O O O O O Hf O Hf O O O Hf Hf Hf O O Hf O Hf O O O O O O Ca O O In Ca Ca O O O Ca Ca O O O Ca In", "tags": "01010100010011000111100111110000001010000111001100110011100000001111001121211112211112222111111121111222212212222111221122211112121121122122112111111111111111111", "positions_angstrom": [[1.491, 1.993, 8.937], [2.098, 4.273, 10.076], [9.067, 2.102, 5.431], [4.519, 5.198, 12.981], [9.126, 8.83, 7.588], [3.977, 1.386, 14.764], [10.117, 4.784, 8.312], [3.852, 3.66, 6.6], [1.049, 8.034, 7.655], [4.157, 8.458, 10.642], [8.272, 7.332, 5.588], [5.706, 0.946, 8.158], [7.477, 2.141, 9.906], [0.495, 10.11, 8.97], [5.2, 6.271, 7.214], [8.322, 10.027, 5.393], [3.523, 3.583, 8.16], [0.775, 0.892, 9.859], [2.415, 1.21, 14.25], [9.102, 6.222, 12.157], [5.539, 4.088, 12.478], [2.605, 4.09, 5.688], [10.39, 8.672, 8.591], [1.84, 0.337, 10.99], [0.979, 5.378, 11.949], [8.61, 2.174, 11.122], [8.352, 8.963, 10.825], [9.894, 5.056, 11.487], [1.323, 4.971, 6.062], [8.034, 4.657, 5.785], [4.728, 7.453, 6.208], [4.507, 6.543, 8.662], [7.152, 0.854, 8.909], [3.943, 8.838, 6.504], [2.196, 6.99, 9.956], [4.949, 4.838, 6.51], [9.028, 3.665, 11.662], [9.481, 3.463, 7.608], [6.614, 1.457, 5.712], [8.233, 0.871, 7.69], [0.058, 4.29, 5.322], [7.608, 10.07, 9.822], [2.399, 2.077, 12.844], [3.638, 7.783, 9.341], [1.112, 4.947, 7.69], [1.286, 8.006, 6.043], [9.979, 1.506, 10.557], [3.608, 2.206, 10.443], [4.82, 10.1, 6.078], [6.773, 6.34, 7.476], [10.057, 5.014, 9.864], [9.673, 8.193, 9.989], [9.26, 3.594, 5.991], [5.319, 1.043, 6.568], [2.702, 2.992, 9.37], [3.536, 5.682, 11.783], [3.122, 1.2, 11.623], [9.29, 6.03, 7.673], [9.034, 8.709, 5.964], [0.013, 8.662, 5.314], [8.076, 6.075, 6.592], [2.578, 8.879, 5.654], [1.52, 6.485, 5.565], [8.101, 0.973, 6.067], [5.346, 6.525, 13.427], [2.229, 5.627, 10.88], [7.518, 2.469, 15.981], [8.48, 3.424, 16.955], [3.565, 8.89, 8.083], [4.25, 2.17, 6.172], [4.381, 0.421, 12.16], [9.278, 9.549, 12.051], [7.519, 5.229, 22.61], [1.631, 7.54, 13.565], [4.807, 5.466, 22.71], [3.33, 8.782, 18.614], [1.453, 9.94, 19.263], [10.075, 9.239, 15.049], [10.662, 1.874, 17.862], [4.923, 1.563, 22.75], [8.831, 0.114, 22.752], [1.555, 7.258, 19.281], [8.307, 3.509, 19.617], [1.891, 5.612, 17.867], [1.881, -0.247, 13.815], [7.588, 7.156, 21.924], [2.025, 3.422, 21.141], [5.885, 7.179, 23.143], [0.604, 3.346, 22.73], [6.929, 0.438, 19.314], [3.958, 6.929, 18.202], [10.549, 3.267, 16.198], [9.452, 7.244, 18.176], [8.666, 1.424, 18.502], [9.06, 1.067, 20.41], [2.942, 4.584, 19.334], [10.181, 8.937, 22.545], [4.803, 4.767, 16.845], [5.054, 5.142, 18.789], [10.546, 4.8, 17.725], [5.228, 1.332, 18.673], [8.647, 7.914, 23.317], [8.934, 6.039, 20.779], [9.797, 4.966, 22.304], [6.314, 1.813, 21.317], [1.982, 1.01, 17.818], [3.337, 1.973, 21.668], [5.517, 5.253, 20.895], [9.318, 10.0, 18.101], [2.953, 4.879, 22.147], [3.602, -0.145, 22.909], [9.106, 8.87, 20.835], [7.009, 3.735, 21.162], [1.509, 1.744, 15.522], [3.802, 9.043, 20.544], [5.601, 3.23, 19.224], [10.88, 6.626, 22.79], [4.796, 8.793, 22.38], [10.31, 8.682, 19.215], [5.336, 9.892, 15.722], [5.254, 3.514, 23.224], [6.115, -0.126, 22.87], [8.642, 3.153, 22.208], [6.37, 8.308, 16.072], [1.89, 6.84, 16.175], [8.816, 5.32, 18.781], [6.193, 2.998, 15.227], [10.008, 1.658, 22.087], [6.932, 1.362, 17.077], [0.829, 0.208, 22.697], [6.941, 5.771, 18.504], [3.996, 3.314, 15.819], [7.451, -0.027, 21.244], [1.6, 8.761, 15.159], [7.151, 8.063, 11.351], [3.5, 7.206, 22.606], [2.31, 0.077, 21.176], [7.986, 1.442, 12.392], [1.916, 6.684, 21.398], [6.421, 8.627, 20.977], [1.03, 1.746, 20.627], [0.68, 4.997, 20.764], [1.458, 8.653, 21.513], [3.377, 0.87, 19.411], [6.632, -0.129, 14.237], [4.779, 6.792, 15.688], [3.89, 8.813, 15.005], [3.798, 1.986, 17.284], [8.728, 0.058, 13.854], [5.232, 8.812, 12.46], [5.868, 1.897, 13.118], [8.814, 1.794, 15.191], [2.138, 4.044, 16.508], [3.527, 4.749, 14.244], [8.499, 8.486, 16.545], [7.012, 5.9, 11.878], [2.163, 9.713, 16.955], [4.78, 9.905, 17.736], [10.519, 4.377, 14.627], [0.918, 8.727, 11.851], [1.508, 5.642, 14.271]]}, "run_times": ["melt and quench of 2 cells with the learned potential PET-MAD, 64 runs (161 atoms): 2,178 to 7,550 s each on 4 vCPUs (AMD EPYC, Intel Xeon).", "r²SCAN relaxation, 127 runs (161 atoms): 115 to 838 s each on 16 vCPUs (AMD EPYC, Intel Xeon).", "HSE06 single point, 4 runs (161 atoms): 594 to 730 s each on 16 vCPUs (AMD EPYC)."]}